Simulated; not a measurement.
{"material": "amorphous Sb₁₅Ge₁₃Te₄₈Se₂₄", "nominal_atomic_percent": {"Ge": 13.0, "Sb": 15.0, "Se": 24.0, "Te": 48.0}, "how_its_cells_were_made": "A learned potential (a NEP) cooled 6 melts of about 100 atoms (starting temperature 1200 K) at 0.7 K/ps, under 0.3 GPa, and another, PET-MAD, annealed them. VASP, in r²SCAN+rVV10 without spin, then relaxed each glass's atoms and volume at 0 K. The melts were cooled under a load, which was chosen to bring six trial glasses near their measured densities. So fast a quench leaves more disorder than a real glass has, and the composition may really crystallise or unmix.", "cell": "Number 1 of 6. One cell's values scatter about the glass's.", "atoms_in_the_cell": {"Ge": 13, "Sb": 14, "Se": 24, "Te": 47}, "structure": {"method": "A learned potential's quench, last relaxed in r²SCAN+rVV10 by our DFT code.", "cubic_cell_side_angstrom": 14.977, "positions_angstrom": {"Ge": [[6.6, 6.67, 1.61], [9.05, 0.69, 9.85], [12.78, 2.89, 1.01], [2.86, 4.06, 13.3], [12.76, 11.02, 11.24], [0.95, 1.33, 14.96], [6.17, 13.69, 4.68], [0.38, 4.57, 7.38], [1.45, 10.36, 6.99], [14.24, 8.69, 13.63], [8.55, 8.23, 9.24], [9.61, 4.65, 1.65], [9.81, 13.22, 4.88]], "Sb": [[3.92, 12.31, 8.52], [7.55, 4.15, 4.76], [8.48, 12.46, 1.49], [9.54, 12.58, 12.3], [10.8, 8.03, 2.82], [10.77, 6.94, 6.81], [12.98, 4.62, 10.52], [0.17, 8.65, 4.0], [0.16, 3.31, 3.76], [4.39, 2.14, 6.87], [13.46, 14.19, 2.11], [3.27, 10.72, 3.81], [1.05, 14.95, 7.3], [5.7, 8.66, 11.1]], "Se": [[14.28, 9.18, 11.3], [5.06, 4.97, 1.1], [10.92, 9.01, 5.15], [0.78, 11.06, 3.1], [6.79, 6.57, 3.95], [13.75, 1.7, 14.12], [2.91, 8.93, 5.69], [2.25, 12.48, 6.16], [10.84, 3.64, 14.84], [0.96, 0.19, 2.05], [10.61, 10.22, 11.75], [10.83, 5.49, 3.51], [8.19, 2.99, 2.52], [2.41, 1.09, 5.38], [8.61, 6.36, 0.35], [7.09, 10.12, 9.43], [2.76, 14.56, 9.22], [5.38, 2.75, 4.54], [13.3, 8.42, 2.14], [8.2, 14.68, 3.83], [13.79, 4.61, 5.61], [10.85, 8.67, 8.79], [14.13, 4.66, 1.78], [2.32, 3.2, 0.48]], "Te": [[9.02, 10.0, 0.12], [13.73, 12.77, 12.88], [13.76, 13.08, 4.72], [7.98, 7.02, 11.48], [11.74, 14.53, 6.04], [1.28, 5.68, 12.02], [4.96, 13.09, 0.79], [0.64, 2.52, 8.92], [5.9, 9.12, 1.01], [2.17, 5.34, 3.74], [8.54, 11.68, 6.56], [10.48, 4.58, 9.18], [13.59, 10.9, 14.93], [12.6, 12.22, 8.92], [13.3, 14.72, 9.77], [12.15, 1.49, 3.12], [8.3, 13.19, 9.83], [10.86, 11.93, 2.87], [4.54, 7.34, 8.86], [6.64, 11.1, 4.66], [8.94, 1.35, 7.29], [4.48, 4.82, 9.92], [4.8, 0.56, 13.77], [9.81, 14.69, 0.33], [5.0, 12.56, 11.36], [1.95, 10.49, 9.51], [14.32, 6.46, 8.83], [6.73, 3.63, 8.71], [12.57, 6.76, 14.28], [3.36, 10.86, 12.8], [4.13, 14.4, 3.18], [7.27, 11.15, 13.2], [3.27, 8.63, 1.82], [11.25, 0.96, 11.21], [2.06, 14.71, 13.13], [2.79, 5.08, 6.4], [2.32, 12.31, 0.02], [7.93, 7.01, 7.06], [13.98, 9.67, 6.41], [1.7, 7.67, 13.99], [7.45, 2.28, 11.2], [5.9, 14.58, 7.11], [7.75, 0.24, 13.5], [11.47, 6.64, 11.79], [5.27, 5.06, 13.49], [3.23, 2.05, 11.67], [11.24, 2.93, 7.08]]}}, "density": {"method": "The volume that VASP's r²SCAN+rVV10 gave after the learned potential's quench.", "known_error": "It was about 4% under the measured density in 32 chalcogenide glasses and films.", "g_per_cm3": 5.21}, "thermal_conductivity": {"method": "Calculated by the harmonic theory of Allen and Feldman, in r²SCAN+rVV10 without spin, by our plane-wave PAW DFT code. That relaxed the cell's atoms again at its volume, to 0.003 eV/Å, and found its force constants by perturbation theory, at 300 eV and Γ. They were interpolated to 4×4×4 wavevectors, with the long-ranged forces of the Born charges. A mode's diffusivity sums its couplings to the others by the heat flux, and we gave that sum's delta function a Gaussian's standard deviation of 0.3 meV, which is four spacings of the lower half of the modes. The modes have Bose–Einstein statistics, and the structure is frozen at every temperature. Anharmonicity, the long free paths of sound waves, any electrons' heat and a film's interfaces are left out.", "known_error": "It usually reads low, and it failed its check on changes. For about 35 chalcogenide glasses and films at room temperature, it gave a median of about 0.75 of the measured value, and 0.6 to 1.15 for eight in ten. Most bulk selenides read about 0.7, as did Ge₂Sb₂Te₅, the best-measured film, while one laboratory's films and two Te-rich glasses mostly read high. It followed the changes among bulk Ge–Ga–Se glasses, but among like tellurides it did worse than assuming none. Other temperatures are unchecked, and many such glasses soften or crystallise below 600 K.", "at_300_k_w_per_m_k": 0.126, "along_x_y_and_z_at_300_k_w_per_m_k": [0.129, 0.125, 0.126], "by_temperature_w_per_m_k": {"100 K": 0.119, "150 K": 0.124, "200 K": 0.125, "250 K": 0.126, "300 K": 0.126, "400 K": 0.127, "500 K": 0.127, "600 K": 0.127}}, "dielectric_response": {"method": "Perturbation theory in r²SCAN+rVV10 by our DFT code, on one shifted k-point, with the ions' part from the harmonic modes at Γ. One soft mode can dominate that part in a cell.", "known_error": "These weren't checked against measurements, and defect levels in a quenched cell's gap can inflate them. In 99 chalcogenide cells the electronic constant was a median 6% above that of a method in VASP, and the static one 9%. In this cell, the program warned that the k-points may be too few for this response.", "electronic_dielectric_constant": 12.1, "static_dielectric_constant": 26.7, "mean_born_charges_e": {"Ge": 2.41, "Sb": 2.9, "Se": -1.92, "Te": -0.55}}, "run_times": ["r²SCAN+rVV10 relaxation, perturbation theory with a field and Allen–Feldman sums in our DFT code (98 atoms): 2,951 s on 16 vCPUs (AMD EPYC)."]}